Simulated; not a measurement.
{"film": "amorphous SiO₂ of low density", "gas": "Xe", "method": "Plane-wave PAW DFT in VASP 6.6.1, at Γ, in fixed periodic cells with one neutral molecule or atom of the gas. The learned potential PET-MAD-S 1.6, with D3, proposed the sites and paths, and chose the optimiser's steps. Any structure here was then relaxed on r²SCAN+rVV10's own forces, with a cutoff of 400 eV and VASP's standard PAW datasets for most non-metals. Those settings also gave the vibrations, and leave multiple bonds such as N₂'s about 1% too long. Energies are single points at those structures, with more accurate datasets and a cutoff of 600 eV, in r²SCAN+rVV10, rev-vdW-DF2, PBE0-D3(BJ) and r²SCAN. The last lacks long-range dispersion, and any of them may prefer another site or path than the first's. Spin is assumed to be absent. Energies have no zero-point or thermal term, unless they say so.", "cells": "The film is modelled by 5 periodic cells, with no surface, which were chosen from 12 for a low energy and a wide gap. Each was built from chosen groups, with no dangling bond, by Wooten, Winer and Weaire's bond switching on our own rough springs, at a chosen 1.8 g/cm³, so its chemistry is assumed, and a deposited film has more defects. The learned potential PET-MAD-S 1.6 then relaxed each, with or without a brief anneal, and kept whichever of 60 or more local disturbances lowered it, and r²SCAN+rVV10 relaxed it to zero stress. This case tried 5 of them, with their atoms relaxed again in VASP.", "check_against_measurements": "This case has no verdict of its own. r²SCAN+rVV10's medians, with zero-point energy, were compared with measurements by marks that were set beforehand. Plain, melt-quenched amorphous SiO₂ passes, against silica glass. For He, Ne, H₂, O₂, Ar and N₂ the barriers to diffusion are off by 0.11 eV (14%) on average, and the permeabilities, at 200 to 1,000 °C, by a factor of 5. With Kr too, the permeabilities' activation energies are off by 0.16 eV (19%). Ar's barriers are too high, and O₂'s and N₂'s too low. SiO₂ of ordinary density that was built by bond switching is too open: its permeabilities are about 30 times too high, and their activation energies just miss their mark of 25%. A looser set of four barriers to diffusion, whose real films may differ from these cells, is off by 44%, and misses its mark of 35%. He's in amorphous ZrSiO₄ is within 1%, and water's is too low by under 10% in SiO₂ and by about a quarter in porous SiCOH, but H₂'s in hydrogenated carbon is six times too high. Against membranes that probably have pores or defects, with no mark, the activation energies of He and H₂ in SiC:H are six to eight times too high, and in the most methylated SiCOH, He's is about 20% too high and CO₂'s a third of the measured one. So a deposited film may pass a gas far more easily than these cells do.", "known_errors": "These are of the barrier to permeation in r²SCAN+rVV10, with percentages of the values' mean size. A case's cells scatter by 0.42 eV (37%) on average, as a standard deviation, so a median of five is itself rough. In cells of 22 films, nearly all of light elements, eight k-points or single points in a second code (our DFT code) each moved it by under 0.01 eV (under 1%) on average. Relaxing at the final settings moved it by 0.02 eV (1%), mostly through one cell that fell by a fifth. In the learned potential, eight copies of the cell with one molecule lowered it by 0.04 eV (3%) on average, and by up to 0.12 eV, in the 20 that converged. A harder search from another seed gave the same value, to 0.03 eV, in 24 of 28 cells, a lower one in two, a higher one in one, and no path in one. ", "film_alone": {"atoms_in_a_cell": {"Si": 36, "O": 72}, "density_g_per_cm3": 1.95, "median_gap_at_Γ_eV": {"r²SCAN+rVV10": 6.31, "rev-vdW-DF2": 5.48, "PBE0-D3(BJ)": 8.24, "r²SCAN": 6.42}}, "definitions": "A cell's path is the lowest that was found on which the gas can go on without end, in any one direction, through the periodic film. A window is a narrow place between two voids, and a top is a maximum of the energy along a path. The barrier to permeation is the highest top's energy minus the free gas's, and is negative where the whole path lies below that. The barrier to diffusion is that top's energy minus the cell's lowest site's, for a gas that has come to equilibrium among the sites. The gas has to stay whole, with no new covalent bond, though it may bind to a metal's ion, and H₂O, NH₃, HF and H₂ to any cation. Nothing here includes pinholes, cracks, grain boundaries, pores wider than a cell or transport after a reaction, any of which can carry far more in a real film. The potential searched the windows, dropping any hop in which the gas reacts, and it alone shows that a path joins up. DFT converged those of its tops that could be the highest, and their rivals, and then relaxed to both sides of the highest. A ring is a loop of the film's bonds at that top. The gas is followed in straight lines from the top to the minima on both sides, and may cross the smallest ring well before or after the top, which counts only if that ring is still whole. A larger ring is also named if one was found around the gas at the top. A top's lowest vibration is taken for the one along the path, and is left out. The gas's vibrations are harmonic, with the film held. One whose force constant is negative or under 0.05 eV/Å² is listed as soft, and is raised to that wherever it's used. The film's strain energy is that of its atoms as they stand, with the gas taken away, minus the relaxed film's. Two of the film's atoms count as bonded up to 0.33 Å beyond their covalent radii's sum, but not a metal to a metal, Si or Ge, nor two cations that only share an edge. A bond is listed as broken or made only if their distance also changes by more than 0.5 Å.", "cells_with_a_value": 5, "median_barrier_to_permeation_eV": {"r²SCAN+rVV10": 0.4, "rev-vdW-DF2": 0.5, "PBE0-D3(BJ)": 0.36, "r²SCAN": 0.73}, "methods_with_dispersion_agree_on_that": {"on_the_sign": true, "spread_eV": 0.14, "as_a_percent_of_r²SCAN+rVV10's": 35}, "median_barrier_to_diffusion_eV": {"r²SCAN+rVV10": 0.78, "rev-vdW-DF2": 0.83, "PBE0-D3(BJ)": 0.78, "r²SCAN": 0.84}, "r²SCAN+rVV10's_medians_with_the_gas's_zero-point_energy_eV": {"permeation": 0.41, "diffusion": 0.78}, "rough_permeability": {"about": "By transition-state theory at each cell's highest top alone: (kT/h) × (q_top/q_gas) × exp(−E/kT) × L²/(3V) ÷ RT. E is the barrier to permeation with no zero-point energy, L the path's repeat and V the cell's volume. q_top is the partition function of the gas's vibrations there, less the lowest, and q_gas the free ideal gas's in a unit volume, both from the bottoms of their wells. Every method takes r²SCAN+rVV10's vibrations. For a dilute gas, the flux through a film is this times the difference in pressure, divided by the thickness. It leaves out other paths and tops, tunnelling, the film's own motion and any change in the film on heating. It's therefore uncertain by a power of ten at best, and by many where the barrier is high, the film is cold or the cells differ. At 25 °C the median cell's lowest site would be half full at about 1e4 Pa, above which the gas isn't dilute and this may not hold.", "median_log10_of_mol_per_m_s_Pa": {"25 °C": {"r²SCAN+rVV10": -21.3, "rev-vdW-DF2": -22.9, "PBE0-D3(BJ)": -20.8, "r²SCAN": -26.9}, "200 °C": {"r²SCAN+rVV10": -18.7, "rev-vdW-DF2": -19.7, "PBE0-D3(BJ)": -18.4, "r²SCAN": -22.2}, "400 °C": {"r²SCAN+rVV10": -17.4, "rev-vdW-DF2": -18.0, "PBE0-D3(BJ)": -17.2, "r²SCAN": -19.8}, "900 °C": {"r²SCAN+rVV10": -16.0, "rev-vdW-DF2": -16.3, "PBE0-D3(BJ)": -15.8, "r²SCAN": -17.3}}, "r²SCAN+rVV10's_in_each_cell": {"25 °C": [-21.3, -18.3, -21.7, -41.6, -19.2], "200 °C": [-18.7, -16.7, -18.9, -31.4, -17.4], "400 °C": [-17.4, -16.0, -17.5, -26.3, -16.4], "900 °C": [-16.0, -15.1, -16.0, -21.1, -15.4]}}, "by_cell": {"cell 1": {"search": "The potential tried 69 windows and relaxed 7 hops among 15 sites, in 5,552 force calls. The path repeats after 12.0 Å. DFT was run at 1 of its 4 tops, and at 0 of rival paths.", "highest_top": {"energy_above_the_free_gas_eV": {"r²SCAN+rVV10": 0.4, "rev-vdW-DF2": 0.5, "PBE0-D3(BJ)": 0.36, "r²SCAN": 0.73}, "r²SCAN+rVV10": {"it_is": "a converged saddle", "zero-point_energy_above_the_free_gas's_eV": 0.01, "gas's_wavenumbers_per_cm": [70, 110], "nearest_contacts_Å": "Xe···O 3.03, Xe···O 3.08, Xe···O 3.19, Xe···O 3.22, Xe···O 3.25, Xe···O 3.45", "gas's_Bader_charge": 0.04, "from_its_centre_to_the_untouched_film's_nearest_atom_Å": 2.7, "film's_largest_move_Å": "O 0.33", "film's_strain_energy_eV": 0.23, "film's_bonds_changed": "none", "film's_atoms_within_4_Å_of_that_centre": "O -2.68 1.18 -0.74; O 1.89 -1.55 -1.89; O 2.26 -2.15 0.64; O 1.87 -0.35 2.61; O -1.85 2.14 1.60; O 0.50 1.88 2.85; O 0.47 -0.02 -3.47; Si -3.13 1.68 0.72; Si 2.90 -1.33 1.87; O -2.14 0.33 -3.06; Si 2.83 -2.34 -0.87; Si -3.26 0.23 -1.91; Si 1.89 -0.73 -3.27; Si -1.08 2.19 3.01; O -3.73 0.31 1.35"}}, "barrier_to_diffusion_eV": {"r²SCAN+rVV10": 0.8, "rev-vdW-DF2": 0.86, "PBE0-D3(BJ)": 0.8, "r²SCAN": 0.84}, "the_step_across_that_top_in_r²SCAN+rVV10": {"gas's_move_Å": 5.5, "film's_largest_move_Å": 0.1, "smallest_ring_found_that_the_gas_passes_through": "Si₈O₈", "top_above_the_minima_on_its_two_sides,_at_the_relaxations'_settings_eV": [0.75, 0.8]}}, "cell 2": {"search": "The potential tried 71 windows and relaxed 6 hops among 19 sites, in 5,432 force calls. The path repeats after 12.5 Å. DFT was run at 2 of its 8 tops, and at 0 of rival paths.", "highest_top": {"energy_above_the_free_gas_eV": {"r²SCAN+rVV10": 0.23, "rev-vdW-DF2": 0.31, "PBE0-D3(BJ)": 0.17, "r²SCAN": 0.53}, "r²SCAN+rVV10": {"it_is": "the highest of a few structures that were relaxed across the path, as no saddle converged near the proposed one", "zero-point_energy_above_the_free_gas's_eV": 0.01, "gas's_wavenumbers_per_cm": [60, 100], "nearest_contacts_Å": "Xe···O 3.08, Xe···O 3.12, Xe···O 3.20, Xe···O 3.25, Xe···O 3.36, Xe···O 3.45", "gas's_Bader_charge": 0.04, "from_its_centre_to_the_untouched_film's_nearest_atom_Å": 2.88, "film's_largest_move_Å": "O 0.42", "film's_strain_energy_eV": 0.16, "film's_bonds_changed": "none", "film's_atoms_within_4_Å_of_that_centre": "O -1.11 -2.64 -1.14; O -1.02 2.85 0.74; O 1.53 -2.79 -0.36; O 2.84 1.45 0.62; O -2.42 1.09 2.07; O 1.23 3.16 -0.61; Si 0.14 -3.54 -0.63; Si -2.46 2.55 1.34; Si -0.22 3.78 -0.30; O 2.21 1.07 3.11; Si 2.65 2.98 0.12; O -3.83 0.31 -1.10"}}, "barrier_to_diffusion_eV": {"r²SCAN+rVV10": 0.59, "rev-vdW-DF2": 0.67, "PBE0-D3(BJ)": 0.6, "r²SCAN": 0.64}, "the_step_across_that_top_in_r²SCAN+rVV10": {"gas's_move_Å": 6.7, "film's_largest_move_Å": 0.2, "smallest_ring_found_that_the_gas_passes_through": "Si₁₀O₁₀", "top_above_the_minima_on_its_two_sides,_at_the_relaxations'_settings_eV": [0.53, 0.58]}}, "cell 3": {"search": "The potential tried 71 windows and relaxed 9 hops among 16 sites, in 6,949 force calls. The path repeats after 12.1 Å. DFT was run at 1 of its 5 tops, and at 0 of rival paths.", "highest_top": {"energy_above_the_free_gas_eV": {"r²SCAN+rVV10": 0.43, "rev-vdW-DF2": 0.5, "PBE0-D3(BJ)": 0.39, "r²SCAN": 0.74}, "r²SCAN+rVV10": {"it_is": "a converged saddle", "zero-point_energy_above_the_free_gas's_eV": 0.01, "gas's_wavenumbers_per_cm": [40, 120], "nearest_contacts_Å": "Xe···O 2.98, Xe···O 2.99, Xe···O 3.24, Xe···O 3.40, Xe···O 3.43, Xe···Si 3.44", "gas's_Bader_charge": 0.04, "from_its_centre_to_the_untouched_film's_nearest_atom_Å": 2.56, "film's_largest_move_Å": "O 0.43", "film's_strain_energy_eV": 0.31, "film's_bonds_changed": "none", "film's_atoms_within_4_Å_of_that_centre": "O 0.23 2.81 -0.97; O -0.92 -2.62 1.12; O 2.29 1.44 -1.78; O 1.69 -2.94 0.35; O -1.44 2.92 1.07; Si 0.15 -3.43 0.21; Si 1.80 2.93 -1.32; Si -2.32 -2.24 1.82; O -2.77 1.08 2.23; O -3.34 -1.55 0.79; O -0.27 -3.51 -1.38; Si -0.80 3.72 -0.16; O -2.06 -1.26 3.09"}}, "barrier_to_diffusion_eV": {"r²SCAN+rVV10": 0.78, "rev-vdW-DF2": 0.83, "PBE0-D3(BJ)": 0.78, "r²SCAN": 0.84}, "the_step_across_that_top_in_r²SCAN+rVV10": {"gas's_move_Å": 7.0, "film's_largest_move_Å": 0.0, "smallest_ring_found_that_the_gas_passes_through": "Si₉O₉", "top_above_the_minima_on_its_two_sides,_at_the_relaxations'_settings_eV": [0.76, 0.78]}}, "cell 4": {"search": "The potential tried 71 windows and relaxed 23 hops among 16 sites, in 15,897 force calls. The path repeats after 17.0 Å. DFT was run at 1 of its 4 tops, and at 3 of rival paths.", "highest_top": {"energy_above_the_free_gas_eV": {"r²SCAN+rVV10": 1.6, "rev-vdW-DF2": 1.52, "PBE0-D3(BJ)": 1.56, "r²SCAN": 1.96}, "r²SCAN+rVV10": {"it_is": "a converged saddle", "zero-point_energy_above_the_free_gas's_eV": 0.01, "gas's_wavenumbers_per_cm": [90, 130], "nearest_contacts_Å": "Xe···O 2.93, Xe···O 3.01, Xe···O 3.03, Xe···O 3.05, Xe···O 3.14, Xe···O 3.18", "gas's_Bader_charge": 0.05, "from_its_centre_to_the_untouched_film's_nearest_atom_Å": 2.04, "film's_largest_move_Å": "O 1.74", "film's_strain_energy_eV": 1.04, "part_of_that_which_stays_once_the_film_is_relaxed_without_the_gas_eV": 0.31, "film's_bonds_changed": "none", "film's_atoms_within_4_Å_of_that_centre": "O -2.72 -0.66 -0.86; O -1.88 -1.74 1.57; O 1.90 2.34 -0.31; O 1.88 -2.39 0.20; O 3.08 0.04 0.62; O -0.11 2.70 -1.68; Si 0.61 3.31 -0.41; Si -3.09 -1.28 0.58; Si 2.94 1.64 0.70; O -0.24 3.32 0.98; Si 3.27 -1.55 0.45; O -1.81 -0.59 -3.37; Si -2.85 -1.28 -2.35; O 2.56 2.14 2.19"}}, "barrier_to_diffusion_eV": {"r²SCAN+rVV10": 1.92, "rev-vdW-DF2": 1.83, "PBE0-D3(BJ)": 1.93, "r²SCAN": 2.06}, "the_step_across_that_top_in_r²SCAN+rVV10": {"gas's_move_Å": 9.3, "film's_largest_move_Å": 0.3, "smallest_ring_found_that_the_gas_passes_through": "Si₉O₉", "larger_ring_found_around_the_gas_at_the_top": "Si₁₀O₁₀", "top_above_the_minima_on_its_two_sides,_at_the_relaxations'_settings_eV": [1.86, 0.67]}}, "cell 5": {"search": "The potential tried 71 windows and relaxed 7 hops among 16 sites, in 6,018 force calls. The path repeats after 12.3 Å. DFT was run at 2 of its 5 tops, and at 0 of rival paths.", "highest_top": {"energy_above_the_free_gas_eV": {"r²SCAN+rVV10": 0.28, "rev-vdW-DF2": 0.33, "PBE0-D3(BJ)": 0.28, "r²SCAN": 0.6}, "r²SCAN+rVV10": {"it_is": "the highest of a few structures that were relaxed across the path, as no saddle converged near the proposed one", "zero-point_energy_above_the_free_gas's_eV": 0.01, "gas's_wavenumbers_per_cm": [60, 100], "nearest_contacts_Å": "Xe···O 3.06, Xe···O 3.10, Xe···O 3.29, Xe···O 3.36, Xe···O 3.37, Xe···O 3.43", "gas's_Bader_charge": 0.05, "from_its_centre_to_the_untouched_film's_nearest_atom_Å": 2.69, "film's_largest_move_Å": "O 0.38", "film's_strain_energy_eV": 0.21, "film's_bonds_changed": "none", "film's_atoms_within_4_Å_of_that_centre": "O -0.88 -2.37 1.72; O 2.05 2.31 0.22; O -2.33 -0.96 -2.13; O 1.61 1.79 -2.34; O -1.32 -0.14 3.09; O -0.19 0.03 -3.43; Si 1.49 2.91 -1.19; O -0.07 3.39 -1.03; Si -1.95 -1.55 2.62; Si -1.82 0.08 -3.23; Si -1.22 -3.46 0.57; O -2.38 -2.87 -0.35; O 0.31 3.34 1.81; O 0.09 -3.87 -0.31; O -2.15 1.62 -2.83; Si 0.84 1.28 -3.67"}}, "barrier_to_diffusion_eV": {"r²SCAN+rVV10": 0.61, "rev-vdW-DF2": 0.66, "PBE0-D3(BJ)": 0.67, "r²SCAN": 0.68}, "the_step_across_that_top_in_r²SCAN+rVV10": {"gas's_move_Å": 6.0, "film's_largest_move_Å": 0.2, "smallest_ring_found_that_the_gas_passes_through": "Si₉O₉", "top_above_the_minima_on_its_two_sides,_at_the_relaxations'_settings_eV": [0.22, 0.57]}}}, "run_times": ["r²SCAN+rVV10 relaxation and vibrations of the free gas, in VASP (1 atoms): 48 s on 16 vCPUs (AMD EPYC).", "single points in r²SCAN+rVV10, then rev-vdW-DF2, then r²SCAN, then PBE0-D3(BJ), in VASP, 16 runs (1 to 109 atoms): 169 to 2,190 s each on 16 vCPUs (AMD EPYC, Intel Xeon).", "r²SCAN+rVV10 relaxation of the film alone, in VASP, 9 runs (108 atoms): 182 to 556 s each on 16 vCPUs (AMD EPYC, Intel Xeon).", "the search for sites and paths with the learned potential PET-MAD-S 1.6, 5 runs (109 atoms): 876 to 2,719 s each on 16 vCPUs (AMD EPYC, Intel Xeon).", "r²SCAN+rVV10 relaxation of the gas at a site, in VASP, 20 runs (109 atoms): 170 to 651 s each on 16 vCPUs (AMD EPYC, Intel Xeon).", "r²SCAN+rVV10 search for the saddle at a top, in VASP, 10 runs (109 atoms): 399 to 1,747 s each on 16 vCPUs (AMD EPYC, Intel Xeon).", "r²SCAN+rVV10 relaxations from both sides of the highest top, in VASP, 5 runs (109 atoms): 1,259 to 2,170 s each on 16 vCPUs (AMD EPYC, Intel Xeon).", "single points in r²SCAN+rVV10, in VASP, 10 runs (108 atoms): 240 to 481 s each on 16 vCPUs (AMD EPYC, Intel Xeon).", "r²SCAN+rVV10 vibrations of the gas in the held film, in VASP, 10 runs (109 atoms): 436 to 745 s each on 16 vCPUs (AMD EPYC, Intel Xeon)."]}